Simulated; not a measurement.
{"property": "core-level binding energies and their shifts (XPS)", "surface": "bare Ge(100), with buckled dimers (p(2×2))", "species": "Br2 (bromine), after a reaction on the surface. It is split into 2 × Br (bonded to the surface's Ge). Within the adsorbate 1 Br–Br bond opened.", "structure_from": "r²SCAN+rVV10 in our DFT code relaxed it, after a search with a learned potential. That search was for the whole adsorbate and met this product on the way, so other products may lie lower, and the barrier to it wasn't calculated. In that functional it lies at -4.05 eV from the clean slab and the free adsorbate.", "series": ["Core levels of the products of the adsorption of the halogens on bare Ge(100), with buckled dimers (p(2×2)), changing the halogen"], "slab": "The slab was cut from the bulk crystal, with 7 atomic layers and an H-capped back. The lowest 2 layers and their H are held. Here its cell has 56 Ge, 16 H and 2 Br in all, on 1.28 nm², which makes 0.78 of the added species per nm². The p(2×2) buckling stands in for the real face's closely related c(4×2).", "definition": "A binding energy is the energy that takes one electron out of that atom's core shell, with the other electrons relaxed and the nuclei held, as in the main line of an X-ray photoelectron spectrum (XPS). It counts from the clean face's vacuum level, with the substrate's own lines held where they are on the clean face, as spectra are aligned in practice. A measured spectrum counts from the sample's Fermi level, and so lies several eV lower, so it's the distances between the lines here, the substrate's included, that compare with one. A shift is this line less the other, so that a positive one is a higher binding energy. Its initial-state part is the change in the depth of the shell's Kohn–Sham level without a hole, and its final-state part is the rest, which is negative where the hole is better screened. Satellites, multiplets and vibrations are left out.", "method": "Plane-wave PAW DFT in VASP 6.6.1, in r²SCAN, HSE06 and PBEsol, all on that one structure, with a cutoff of 450 eV, real-space projectors, Gaussian smearing of 0.05 eV, a shifted 2×2 mesh, and the Coulomb kernel cut off across the vacuum. The PAW files are Ge_d, H and Br_GW. Each energy is the difference of two self-consistent total energies, with and without the hole (ΔSCF). The hole is spherical and has no spin, and the rest of the core is frozen. The runs have no spin. The electron leaves the slab. Our own classical correction turns the thin slab, with a hole in every cell, into a thick solid with one hole. It treats the hole as a charge in a layered dielectric (after Komsa and Pasquarello, Phys. Rev. Lett. 110, 095505, 2013), whose permittivity is the slab's own answer to a field in r²SCAN. With a hole the bands' fillings are held, with few or no empty bands, so VASP's warnings of too few bands and of their order are expected. The energy is minimised until a step gains under 3 meV, or for at most 16 steps (twice, if those still gain over 30), in PBEsol from the ground state's orbitals, and then in each other functional from the last one's. That aims at the state which grows out of the ground state, though where the hole pulls an empty level down, electrons can drift into it. Ge's 3d shell is in the valence, so a hole in its 3p shell stands in for one in 3d. HSE06 took one point of that mesh, plus r²SCAN's change from there to the whole mesh. Charges are Bader's, from critic2, and count the hole's own. They're only a rough guide to a shift, since a hole makes its atom's basin swell, and the border between two atoms of one element moves easily. So a species' gain of Bader electrons overstates what the hole draws from the slab, most of all where its atom is bonded to the surface. A bond here is a distance within about 0.4 Å of the sum of two covalent radii.", "scale": "The calculation gives only differences, so each functional is made to match one measured line of each element, which no shift depends on: Br 3d5/2 at 77.36 eV in HBr gas (as given by Beach, 1985); Ge 3d5/2 at 36.85 eV in GeH4 gas (our estimate from the unresolved doublet's 36.9 eV in Perry and Jolly, 1973, on a later calibration).", "known_errors": "Our lab check was on bare and ended faces of Si, Ge, diamond and SiC, small organic molecules on Si and Ge, and bare III–V faces. r²SCAN missed 31 measured shifts between two lines of one element in one sample by 0.12 eV on average, or 25% of their mean size (HSE06 by 0.12 eV and PBEsol by 0.14 eV), and by 0.6 at most, and had the right sign in 24 of the 25 of 0.2 eV or more. It missed 6 distances between lines of unlike elements by 0.17 eV on average, or 0.06% (HSE06 by 0.16 eV and PBEsol by 0.24 eV), and by 0.3 at most. In a change of those from one species or surface to another it missed by 0.23 eV, or 25% of the changes' mean size. That met our own marks. It had no case like this one, with such a species on this sort of substrate, so these values' errors may be larger. On the molecules by which we chose the PAW files, r²SCAN's shifts differed on average from those of all-electron PySCF, whose whole core relaxes, by 0.08 eV for Br (3%; 4 molecules; 0.01 eV in the final-state part alone) and 0.04 eV for Ge (1%; 5 molecules; 0.10 eV in the final-state part alone). In tests on a few insulators and semiconductors, a line moved by 0.03 eV on average and 0.16 at most with the holes twice as far apart, at the same coverage (21 holes, in PBEsol); by 0.03 eV on average and 0.10 at most with a thicker slab (9 holes, in PBEsol); by 0.01 eV on average and 0.08 at most with a finer k-mesh (15 holes, in PBEsol); by 0.03 eV on average and 0.13 at most with a cutoff of 600 eV and exact projectors (9 holes, in r²SCAN). No shift of a surface species from a free molecule was checked against measurements, and such a one also has the error of the face's vacuum level. The lines are for this coverage, and include the field of the species in the other cells. In three PBEsol tests outside metals, a quarter of the coverage moved a line by 0.14 to 0.37 eV, or 14 to 27% of the species' change to the vacuum level. A line also depends on its structure: bonds 0.02 Å shorter moved one molecule's Hf 4f by 0.22 eV.", "substrate": {"about": "Its own lines are of a hole on one atom near the clean slab's middle, which is only 4 Å under its outermost atoms, moved by their initial-state shifts to the mean of that element's atoms there.", "binding_energy_eV": {"Ge 3d5/2": {"r²SCAN": 33.8, "HSE06": 33.82, "PBEsol": 33.82}}, "standard_deviation_of_those_atoms'_levels_in_r²SCAN_eV": {"Ge": 0.07}, "electronic_permittivity_in_the_slab's_middle_in_r²SCAN": 15.8, "change_of_the_vacuum_level_from_the_clean_face's_in_r²SCAN_eV": 0.47}, "lines": [{"line": "Br 3d5/2", "atom": "Br1", "which_is": "Br, bonded to Ge of the surface", "atoms_like_it_with_itself": 2, "bond_lengths_ang": {"surface Ge": [2.34]}, "height_over_the_clean_face's_outermost_heavy_atom_ang": 1.7, "binding_energy_eV": {"r²SCAN": 73.38, "HSE06": 73.33, "PBEsol": 73.37}, "shifts": [{"from": "free Br2's Br bonded to Br", "eV": {"r²SCAN": -4.09, "HSE06": -4.11, "PBEsol": -4.1}, "initial-state_part_in_r²SCAN_eV": -1.59, "final-state_part_in_r²SCAN_eV": -2.5}], "in_r²SCAN": {"bader_charge_without_and_with_the_hole_e": [-0.46, 0.14], "species'_gain_of_bader_electrons_with_the_hole": 0.37, "range_of_the_like_atoms'_initial-state_shifts_from_this_one_eV": [0.0, 0.11], "correction_for_the_hole's_images_already_included_eV": 2.44}}, {"line": "Ge 3d5/2", "atom": "Ge2", "which_is": "surface Ge bonded to 3 Ge, and to Br of the species", "atoms_like_it_with_itself": 2, "bond_lengths_ang": {"Ge": [2.46, 2.46, 2.53], "species Br": [2.34]}, "height_over_the_clean_face's_outermost_heavy_atom_ang": -0.5, "binding_energy_eV": {"r²SCAN": 34.19, "HSE06": 34.24, "PBEsol": 34.18}, "shifts": [{"from": "the substrate's own line", "eV": {"r²SCAN": 0.39, "HSE06": 0.42, "PBEsol": 0.35}, "initial-state_part_in_r²SCAN_eV": 0.25, "final-state_part_in_r²SCAN_eV": 0.14}], "in_r²SCAN": {"bader_charge_without_and_with_the_hole_e": [0.36, 0.07], "range_of_the_like_atoms'_initial-state_shifts_from_this_one_eV": [0.0, 0.18], "correction_for_the_hole's_images_already_included_eV": 2.24}}], "agreement_of_the_functionals": {"shifts_whose_sign_they_agree_on": 2, "shifts_whose_sign_they_disagree_on": 0, "their_mean_span": "0.04 eV, or 2% of the shifts' mean size"}, "clean_face's_top_atoms'_binding_energies_in_r²SCAN_eV": ["Ge bonded to 3 Ge, 0.0 Å deep: 33.29", "Ge bonded to 4 Ge, 1.6 Å deep: 33.65", "Ge bonded to 3 Ge, 0.8 Å deep: 33.86"], "structure": {"about": "In Å, with z along the outward normal. The atoms with lines are numbered, and the rest of the species and the slab's nearest atoms follow.", "cell_ang": [[11.313, 0.0, 0.0], [0.0, 11.313, 0.0], [0.0, 0.0, 22.0]], "atoms": ["Br1 0.00 0.00 0.00", "Ge2 0.52 -0.52 -2.22", "Br 2.93 -2.93 -0.01", "Ge 2.31 -2.31 -2.18", "Ge -1.36 -1.65 -3.33", "Ge 1.65 1.36 -3.33"]}, "run_times": ["the ground state of a slab in VASP, in PBEsol and then r²SCAN, with its answer to a field (74 atoms): 911 s on 16 vCPUs (Intel Xeon).", "the ground state of a slab in VASP, in PBEsol and then r²SCAN and then HSE06 (74 atoms): 3,196 s on 16 vCPUs (AMD EPYC).", "a core hole of a slab in VASP, in PBEsol and then r²SCAN, 2 runs (74 atoms): 477 to 1,273 s each on 16 vCPUs (AMD EPYC, Intel Xeon).", "a core hole of a slab in VASP, in PBEsol and then r²SCAN and then HSE06, 2 runs (74 atoms): 1,087 to 1,627 s each on 16 vCPUs (AMD EPYC, Intel Xeon)."]}